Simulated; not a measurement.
{"property": "adsorption energy", "adsorbate": "N2O", "adsorbate_name": "nitrous oxide", "adsorbate_formula": "N2O", "surface": "bare monoclinic HfO₂(001)", "series": ["Adsorption of oxidants on bare monoclinic HfO₂(001), changing the oxidant", "Adsorption of N2O on monoclinic HfO₂(001), changing how the surface is ended"], "definition": "The energy of the slab with one adsorbate, less those of the relaxed clean slab and the free adsorbate, so that a negative one means binding. It has no zero-point, thermal or spin–orbit term.", "method": "Plane-wave PAW DFT, with a dipole correction and Gaussian smearing of 0.01 eV, extrapolated to none. r²SCAN+rVV10 relaxed the slabs at a cutoff of 570 eV with the Γ point. rev-vdW-DF2, RPBE-D3, HSE06-D3 and ωB97M-V are self-consistent single points on those structures, at 510 eV (570 for ωB97M-V). D3 is the dftd3 library's, with zero damping for RPBE and Becke–Johnson damping for HSE06. The free adsorbate is in a box, at Γ. The DFT code's cutoffs are the middle of a smooth edge, and its single points have its search for lower electronic states. The slab's runs have no spin, and that with the adsorbate was tested for a magnetic state.", "slab": "The slab was cut from the bulk crystal, with 4 trilayers, of which the lowest is held. Its back is bare and relaxed. Its cell has 64 O and 32 Hf, and one adsorbate on one side, which is 0.95 per nm².", "search": "The learned potential PET-MAD with D3 proposed poses from 80 starts and 24 further moves. DFT took a few steps in 10 trials, and went on to relax 4. The search was for the whole molecule, and didn't look for its reactions, whose products may lie much lower. Starts were put in contact, so a barrier may lie between the gas and a structure here.", "known_errors": "Against 25 measured energies of small molecules on bare MgO, TiO₂ and ZnO, r²SCAN+rVV10 passed our check. It missed them by 0.12 eV on average (20% of their mean), always binding too strongly, and changes between like cases by 0.08 eV (23%). The other methods' errors in the energies were 9% in rev-vdW-DF2, 17% in RPBE-D3, 24% in HSE06-D3 and 19% in ωB97M-V. In 76 adsorptions of molecules on silicon and, less often, its oxide and nitride, mostly weak ones, the mean differences from our values corrected to CCSD(T) were 8% (0.05 eV) for r²SCAN+rVV10, 10% for rev-vdW-DF2, 12% for ωB97M-V, 15% for RPBE-D3 and 17% for HSE06-D3. In 70 random cases, two searches that were at least as thorough as this one differed by over 0.05 eV in five (by up to 1.2 eV, or about 50%), and in a sixth only one of them found a minimum with the molecule whole. So a lower structure is missed in a few per cent or more. In 25 cases, 1.3 to 2 times the area moved the energy by 0.02 eV on average (1%), and 0.19 at most. In 27 cases on nine crystalline faces, a slab half as thick again moved it by 0.01 eV on average (1%) and 0.08 at most, but on rutile TiO₂(110) the thickness moved it by up to 0.3 eV (12%).", "notes": ["The energies here count from a higher, metastable form."], "adsorption_energy_eV": {"r²SCAN+rVV10": -0.76, "rev-vdW-DF2": -0.47, "RPBE-D3": 0.06, "HSE06-D3": -0.71, "ωB97M-V": -0.85}, "agreement": "The functionals disagree on the sign, which is negative only in r²SCAN+rVV10, rev-vdW-DF2, HSE06-D3 and ωB97M-V. They span 0.91 eV, or 120% of r²SCAN+rVV10's value.", "in_r²SCAN+rVV10": {"geometry": {"about": "A bond here is a distance within 0.4 Å of the sum of two covalent radii, or 0.3 Å with H.", "binding": "Its O is bonded to 2 Hf of the surface; 1 of its N is bonded to 1 Hf and 1 O of the surface.", "bonds_to_the_surface": {"adsorbate O (which had bonds to 1 N) to surface Hf (which had bonds to 6 O)": {"ang": [2.19], "bond_index_ICOBI": [0.47]}, "adsorbate O (which had bonds to 1 N) to surface Hf (which had bonds to 5 O)": {"ang": [2.26], "bond_index_ICOBI": [0.35]}, "adsorbate N (which had bonds to 1 N) to surface O (which had bonds to 2 Hf)": {"ang": [1.39], "bond_index_ICOBI": [1.02]}, "adsorbate N (which had bonds to 1 N) to surface Hf (which had bonds to 5 O)": {"ang": [2.55], "bond_index_ICOBI": [0.18]}}, "height_of_its_lowest_O_over_the_outermost_O_ang": 0.5, "its_most_changed_bonds_free_and_adsorbed_ang": {"N–O": [[1.179, 1.378]], "N–N": [[1.126, 1.233]]}, "largest_move_in_the_slab_but_for_H_ang": {"O": 0.31}, "shortest_distance_to_its_periodic_images_ang": 8.18}, "parts_of_the_energy_eV": {"straining_the_slab": 1.68, "straining_the_adsorbate": 3.77, "joining_the_two_in_those_shapes": -6.21}, "rVV10's_term_within_the_whole_eV": -0.28, "bader_charges_e": {"net_on_the_adsorbate's_atoms": -0.65, "at_its_closest_bonds_before_and_after": {"surface Hf (which had bonds to 6 O)": [2.67, 2.71], "adsorbate O (which had bonds to 1 N)": [-0.36, -0.84], "surface O (which had bonds to 2 Hf)": [-1.32, -0.83], "adsorbate N (which had bonds to 1 N)": [0.19, -0.01]}}, "dipole_of_the_free_adsorbate_debye": 0.12, "shift_of_the_vacuum_level_on_adsorption_eV": 0.24, "vibrations": {"about": "Harmonic and unscaled. The slab is fixed but for atoms bonded to the adsorbate (unless 6.5 or more times as heavy as their partner), so some modes are partly the slab's. The zero-point change is with all of it fixed. The adsorbed list has only modes with over 12% of their kinetic energy on the adsorbate. Modes against the surface are rough, and those under 100 cm⁻¹ aren't listed.", "free_per_cm": [2343, 1338, 617, 616], "adsorbed_per_cm": [1493, 984, 962, 818, 619, 557, 331, 311, 276, 212, 168, 123], "change_of_zero_point_energy_on_adsorption_eV": 0.05}, "other_relaxed_structures": [{"binding": "Its O is bonded to 1 Hf of the surface.", "closest_bonds": ["adsorbate O (which had bonds to 1 N) to surface Hf (which had bonds to 5 O), 2.46 Å"], "energy_from_the_same_zero_eV": -0.71}, {"binding": "1 of its N is bonded to 1 Hf of the surface.", "closest_bonds": ["adsorbate N (which had bonds to 1 N) to surface Hf (which had bonds to 5 O), 2.44 Å"], "energy_from_the_same_zero_eV": -0.64}], "structure": {"about": "In Å, from the slab's nearest atom, with z along the outward normal.", "cell_ang": [[10.179, 0.0, 0.0], [0.0, 10.368, 0.0], [0.0, 0.0, 27.0]], "adsorbate": ["N 0.27 0.81 1.09", "N 1.45 0.89 1.44", "O 2.31 0.17 0.65"], "nearest_atoms_of_the_slab": ["O 0.00 0.00 0.00", "Hf 1.67 -1.30 -0.85", "Hf 3.76 1.41 -0.56", "Hf -1.47 1.58 -0.61", "O 3.13 -0.13 -1.84", "O 2.66 2.91 0.24", "O 2.63 -2.67 0.28", "O -0.06 2.73 -1.31", "O 5.40 0.22 -0.06", "O -2.63 2.80 0.32", "O 0.71 -0.36 -2.63", "O 2.67 2.40 -2.30", "O -2.11 -0.04 -1.73", "Hf 1.41 4.04 -0.82"]}}, "orbital_levels_from_the_vacuum_eV": {"about": "A thin slab's edges differ from a thick crystal's, and may be those of either face. An empty level within 1.2 eV of the vacuum is left out.", "r²SCAN+rVV10": {"clean_slab_over_the_whole_zone": {"highest_filled": -7.39, "lowest_empty": -3.16}, "free_adsorbate": {"highest_filled": -8.64, "lowest_empty": -1.22}, "with_the_adsorbate_on_the_mesh": {"highest_filled": -7.56, "lowest_empty": -3.42, "shares_of_those_on_the_adsorbate": [0.03, 0.64]}}, "HSE06": {"clean_slab_over_the_whole_zone": {"highest_filled": -8.09, "lowest_empty": -2.76}, "free_adsorbate": {"highest_filled": -9.42}, "with_the_adsorbate_on_the_mesh": {"highest_filled": -8.27, "lowest_empty": -3.0, "shares_of_those_on_the_adsorbate": [0.03, 0.0]}}}, "runs_below": "They are those on the slab with its adsorbate, and any that ran out of memory. The references' had like inputs, and are left out with their warnings. The first steps were stopped after six on purpose, which the DFT code can call a failure.", "run_times": ["search for poses with the learned potential PET-MAD-S 1.6.0 and D3 (99 atoms): 738 s on 16 vCPUs (AMD EPYC).", "r²SCAN+rVV10 first steps from several poses in the DFT code, 3 runs (99 atoms): 210 to 511 s each on 8 vCPUs (Intel Xeon).", "r²SCAN+rVV10 relaxation, 3 runs (99 atoms): 69 to 112 s each on 8 vCPUs (AMD EPYC, Intel Xeon).", "r²SCAN+rVV10 forces at displaced structures, for vibrations, in the DFT code (99 atoms): 1,261 s on 8 vCPUs (Intel Xeon).", "r²SCAN+rVV10 single point, 3 runs (99 atoms): 257 to 403 s each on 8 vCPUs (AMD EPYC).", "rev-vdW-DF2 and RPBE single points (99 atoms): 52 s on 8 vCPUs (Intel Xeon).", "HSE06 single point (99 atoms): 854 s on 8 vCPUs (Intel Xeon).", "ωB97M-V single point (99 atoms): 2,101 s on 8 vCPUs (Intel Xeon)."]}